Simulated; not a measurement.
{"formula": "MoSe2", "space_group": "P6_3/mmc", "property": "the electronic and static permittivities, Born charges and optical vibrations at Γ", "method": {"name": "the dielectric response, starting from the crystal as relaxed in r²SCAN+D4", "program": "our DFT code", "run_in": "r²SCAN+D4", "as_run": ["Our DFT code calculated the response to a field by perturbation theory in r²SCAN, and the vibrations at Γ from displacements in r²SCAN+D4, for the relaxed crystal."], "by_quantity": ["birefringence: r²SCAN, of the electrons alone, at long wavelengths; in size", "electronic permittivity: r²SCAN", "refractive index: r²SCAN, of the electrons alone, at long wavelengths"], "in_general": "Perturbation theory gives the electronic permittivity and, except in most magnets, the Born charges. Where it can't take the ground state's functional, another stands in. Harmonic vibrations give the ions' part. Against measurements, r²SCAN's electronic permittivity was typically 5% off (HSE06's 2%), at worst 31% high or 66% low, and the top frequency 3%. Across 120 crystals, r²SCAN's static permittivity was typically 4% off below 20, and 21% above. Our DFT code gives the electrons' response and force constants. A repeat uses VASP. Our own scripts take slopes where runs give only forces or Berry phases, impose symmetry and sum rules, find the modes, and apply Gonze and Lee's formulas.", "caveats": ["In our tests r²SCAN's ε∞ was 7% above measurement in GaAs, but 29% in Cu₂O, whose band edge has d states."]}, "notes": ["Our DFT code calculated the response to a field by perturbation theory in r²SCAN, and the vibrations at Γ from displacements in r²SCAN+D4, for the relaxed crystal."], "caution": "Some of these results are doubtful; see the notes after them.", "structure": {"cell": {"a": 3.334, "c": 13.119}, "sites": [["Mo", "2c", "1/3", "2/3", 0.25], ["Se", "4f", "1/3", "2/3", 0.6244]], "relaxed_in": "r²SCAN+D4", "starting_structure": "a calculated one from the Materials Project"}, "values": {"electronic_permittivity": "12.94 (in r²SCAN)", "static_permittivity": 13.2, "refractive_index": "3.598 (in r²SCAN)", "birefringence": "1.459 (in r²SCAN)", "lowest_optical_vibration_at_Γ_in_cm⁻¹": 23, "highest_vibration_at_Γ_without_the_longitudinal_shift_in_cm⁻¹": 352, "highest_vibration_at_Γ_with_the_longitudinal_shift_in_cm⁻¹": 352}, "notes_on_the_results": {"notes": ["Electronic permittivity ε∞, with the ions held: 16.14 in the plane of a and b and 6.55 along c, with a mean of 12.94. Well below the gap and above the vibrations, the mean gives a refractive index of 3.598, and the birefringence is 1.459, with the lower index for a field along c. In r²SCAN, whose gaps are usually too narrow, the least direct gap is only 1.41 eV, so the index and the figures that follow from it may be too large. In our tests r²SCAN's ε∞ was 7% above measurement in GaAs, but 29% in Cu₂O, whose band edge has d states.", "Born charges in e, as means over directions: Mo −1.32 (principal values −1.59, −1.59 and −0.78), Se +0.66 (principal values +0.39, +0.79 and +0.79).", "Static permittivity, with the ions free and the cell held: 16.5 in the plane of a and b and 6.61 along c, with a mean of 13.2. Of the 0.29 that the ions add to the mean, 0.27 comes from the vibration at 284 cm⁻¹ (kinetic energy 62% Mo and 38% Se). The polar vibrations' mean frequency, weighted by what each adds and taken over inverse squares, is 287 cm⁻¹.", "Optical vibrations at Γ, without the longitudinal shift, in cm⁻¹: 23 (×2), 41, 167 (×2), 168 (×2), 243, 247, 284 (×2), 284* (×2), 350*, 352. Those marked * are infrared-active. The lowest one's kinetic energy is 62% Se and 38% Mo, and the highest one's 62% Mo and 38% Se. With the field that a long polar wave brings, the highest frequency in any direction is 352 cm⁻¹."], "on_the_method": {"caveats": ["In r²SCAN, whose gaps are usually too narrow, the least direct gap is only 1.41 eV, so the index and the figures that follow from it may be too large."]}}, "run_times": {"this_calculation": ["Our DFT code, r²SCAN+D4 finite-difference Γ-point phonons with their ground state (6 atoms, 243 k-points): 17 s on 16 vCPUs (Intel Xeon).", "Our DFT code, r²SCAN DFPT permittivity and Born charges with their ground state (6 atoms, 243 k-points, 400-point k-mesh for the field's response in a reduced basis): 3.3 min on 4 vCPUs (Intel Xeon).", "Together these used 18 vCPU-minutes."]}}